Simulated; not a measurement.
{"formula": "Zn2CoTa2O8", "space_group": "C2/c", "property": "magnetic ground state among collinear orders", "method": {"name": "r²SCAN+U (U = 2.3 eV on Co)", "program": "dft", "known_error": "On oxides and halides with a U in our tests, it told rightly whether a magnet has a net moment or is an antiferromagnet in 158 of 184, missed measured ordered moments by 0.3 μB on average, and gave an order to 10 of 11 that really have none. Its competing phases and elements may have used any of our builds. Put on one zero, their energies agreed within 0.13 meV per atom in nine of ten, but about one magnetic run in fifty ended in another state."}, "notes": ["The moments are spins alone, and a site's is that within a sphere whose radius is about 0.4 of its atom's shortest bond.", "A label such as O1 counts that element's sites, in the structure's order.", "The values with spin–orbit coupling rest on a further run, with no atom moved and the spins started along c. All the others leave it out.", "In our tests on oxides, the gap in r²SCAN with a U missed measured ones by 0.5 eV on average, and was about as often too wide as too narrow."], "caution": "Some of these results are doubtful; see the notes after them.", "structure": {"cell": {"a": 19.023, "b": 5.884, "c": 5.216, "beta": 90.1}, "sites": [["Zn", "8f", 0.2197, 0.1536, 0.2643], ["Co", "4e", 0, 0.1431, 0.25], ["Ta", "8f", 0.1145, 0.3401, 0.7622], ["O", "8f", 0.0583, 0.1244, 0.9111], ["O", "8f", 0.0691, 0.3862, 0.4259], ["O", "8f", 0.1793, 0.398, 0.0611], ["O", "8f", 0.1929, 0.1459, 0.6339]], "relaxed_in": "r²SCAN+U (U = 2.3 eV on Co)", "starting_structure": "a calculated one from the Materials Project"}, "values": {"magnetic_order": "ferromagnetic", "kind_of_order_is_decided_in_this_method": false, "net_moment_μB_per_formula_unit": 3.0, "magnetisation_T": 0.24, "site_moments_μB": {"Co": 2.63, "O1": 0.04}, "with_spin_orbit": {"sizes_of_spin_moments_μB": {"Co": 2.63}, "net_spin_moment_μB_per_formula_unit": 3.0}, "without_it_on_the_same_k_points": {"sizes_of_spin_moments_μB": {"Co": 2.63}, "net_spin_moment_μB_per_formula_unit": 3.0}, "list_of_orders": [{"order": "spins opposed in none of the Co–Co pairs at 3.10 Å, all at 4.94 Å, all at 5.88 Å and half at 9.94 Å", "energy_meV_per_magnetic_atom": -0.1}, {"order": "spins opposed in none of the Co–Co pairs at 3.10 Å, none at 4.94 Å, none at 5.88 Å and all at 9.94 Å", "energy_meV_per_magnetic_atom": 0.0}, {"order": "parallel spins", "energy_meV_per_magnetic_atom": 0}, {"order": "spins opposed in half of the Co–Co pairs at 3.10 Å, half at 4.94 Å, none at 5.88 Å and half at 9.94 Å", "energy_meV_per_magnetic_atom": 1.6}, {"order": "spins opposed in all of the Co–Co pairs at 3.10 Å, all at 4.94 Å, none at 5.88 Å and all at 9.94 Å", "energy_meV_per_magnetic_atom": 4.2}]}, "ground_state": {"method": "r²SCAN+U", "program": "dft", "energy_above_hull_meV_per_atom": 12}, "notes_on_the_results": {"notes": ["By their coarse meshes of k-points, the list's energies can be several meV off.", "The magnetic order is undecided, since the lowest states are too close to rank with confidence. One of them has opposed spins and no net moment, and the values are for another.", "No state is clearly lower than this one, of those found from 11 collinear starts. The list's distances and energies, per Co, are from rougher runs with fewer k-points, on the structure relaxed from parallel spins. With the full k-points, and relaxed only where that promised a gain, the best other state lies 0.1 meV per Co lower. That is so slight that parallel spins are shown by convention. The gap depends on the order: in r²SCAN+U and on the same k-points, another state, with opposed spins and no net moment, has a gap that is 0.10 eV wider. In the rougher runs, an opposed order at +1.7 meV per Co has a gap in r²SCAN+U that is 0.16 eV wider than parallel spins'. The list leaves out further states, from +1.6 up.", "The electrons with a U may settle in several states, and this is the lowest that a search found in this cell."]}}